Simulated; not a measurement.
{"formula": "Hf3O3N2", "space_group": "Cm", "property": "large polarons", "method": {"name": "r²SCAN, by Fröhlich's model and Feynman's solution of it, from the band masses, the Born charges and the vibrations at Γ", "program": "dft", "known_error": "In our tests on six simple semiconductors and halides, the electrons' coupling lay within 20% of the value that follows from measurements in five (listed by Devreese, arXiv:cond-mat/0004497) and was half of it in CuCl (whose measured phonon we took from memory), and holes, edges of d or f bands and compounds of Pb, Bi or Po weren't tested."}, "notes": ["Spin–orbit coupling is left out. Where an edge is made of the levels of Hf, other than s levels, it can change that carrier's mass severalfold, and the other values change with the mass.", "Masses are in electron masses, at the polar phonons' energy from each band edge, and α is the Fröhlich coupling. The model leaves out short-range forces, which can trap a carrier whatever its α.", "Here k is in the reciprocal vectors of the cell that is given.", "The remaining notes are on the crystal's structure and ground state.", "The gap in r²SCAN is typically 20 to 30% too narrow, by our tests."], "caution": "The crystal's structure or ground state is in some doubt; see the notes after the results.", "values": {"electron_frohlich_coupling": 2.46, "electron_polaron_binding_meV": 207, "electron_polaron_mass_m_e": 2.4, "hole_frohlich_coupling": 2.97, "hole_polaron_binding_meV": 252, "hole_polaron_mass_m_e": null, "mean_longitudinal_polar_phonon_meV": 83}, "structure": {"cell": {"a": 10.465, "b": 4.037, "c": 10.541, "beta": 90.37}, "sites": [["Hf", "2a", 0, 0, 0], ["Hf", "2a", 0.0023, 0, 0.378], ["Hf", "2a", 0.0527, 0, 0.6809], ["Hf", "2a", 0.6686, 0, 0.1891], ["Hf", "2a", 0.7135, 0, 0.5004], ["Hf", "2a", 0.7164, 0, 0.8716], ["O", "2a", 0.1076, 0, 0.1846], ["O", "2a", 0.1689, 0, 0.866], ["O", "2a", 0.8147, 0, 0.3211], ["O", "2a", 0.8191, 0, 0.0563], ["O", "2a", 0.9043, 0, 0.5531], ["O", "2a", 0.9083, 0, 0.8248], ["N", "2a", 0.1591, 0, 0.5114], ["N", "2a", 0.5565, 0, 0.3553], ["N", "2a", 0.5621, 0, 0.0102], ["N", "2a", 0.6225, 0, 0.6931]], "relaxed_in": "r²SCAN", "starting_structure": "a calculated one from the Alexandria database"}, "ground_state": {"method": "r²SCAN", "program": "dft", "energy_above_hull_meV_per_atom": 20, "magnetic_order": "none"}, "notes_on_the_results": {"notes": ["ε∞ is 5.04 and ε₀ is 16.9, and 1/ε∞ − 1/ε₀, as a mean over directions, is 0.138. The longitudinal polar modes that screen most lie between 60 and 98 meV.", "Electrons, at the zone-boundary point k = (1, 0, 0): the conductivity mass is 1.1, and α uses ⟨√m⟩² = 1.8. Summed over the polar modes, α is 2.46, and with a mean phonon of 81 meV the length √(ħ/2mω) is 5.1 Å. That is only a few atomic spacings, so the model's values are rough, and the carrier may well trap itself and hop. The polaron is bound by 207 meV, and its mass is 2.4. With the band's anisotropy, the coupling adds to the polaron's mass, to first order, as α = 3.86 would in a round band. By direction and band, the masses run from about 0.37 to 8.8 or more, so one mass stands for them only roughly.", "Holes, at a point near k = (0.01, 0.19, −0.45): the conductivity mass is 2.1, and α uses ⟨√m⟩² = 2.6. Summed over the polar modes, α is 2.97, and with a mean phonon of 82 meV the length √(ħ/2mω) is 4.2 Å. The polaron is bound by 252 meV, and its mass is 5.3. With the band's anisotropy, the coupling adds to the polaron's mass, to first order, as α = 4.28 would in a round band. By direction and band, the masses run from about 0.69 to 14 or more, so one mass stands for them only roughly. So heavy a carrier, with so short a length, may really be a small polaron, which this model doesn't describe. The band is no ellipsoid, and by a rough estimate its warping could change the polaron's mass by a tenth to a fifth. By another interpolation of the bands, summed over the whole zone with any other valleys, the conductivity mass is about 1.9 instead, so the polaron's mass counts as no value.", "Each band within 0.12 eV of an edge is calculated out to 0.4 Å⁻¹ from it, and interpolated smoothly between the calculated directions. The conductivity mass is from the carriers' mean squared speed in those bands, by Boltzmann's weights. Their kT is set to two fifths of the phonons' energy, so that a parabolic band's current would be carried at that energy.", "For the coupling and the range of masses, a band is taken as a parabola in each direction, which understates α and the polaron's mass where it flattens further out. Where it doesn't reach the phonons' energy, the parabola is fitted where it comes nearest to that, and is rough. In the coupling, a split-off band counts by its Boltzmann factor at 300 K, or is left out if it's over 0.04 eV away and flat in some direction. A polaron's mass is the conductivity mass times the factor that Feynman's whole solution gives for the ellipsoid that best fits its band.", "The remaining notes are on the crystal's structure and ground state.", "The crystal lies 20 meV per atom above another structure of this formula, one from our own calculations in space group Cmc2_1."]}, "run_times": {"this_property": ["r²SCAN DFPT Γ-point phonons, permittivity and Born charges with their ground state (16 atoms, 48 k-points, further k-points of its own for the field's response): 89 s on 16 vCPUs (AMD EPYC).", "r²SCAN single point with band energies, 2 runs (16 atoms, 48 k-points): 25 s (bands at 105 k-points) and 34 s (bands at 393 k-points) on 16 vCPUs (AMD EPYC).", "r²SCAN single point with band energies, 2 runs (16 atoms, 48 k-points): 18 s (bands at 1 k-point) and 1.8 min (bands at 169 k-points) on 4 vCPUs.", "Together these used 48 vCPU-minutes."]}}